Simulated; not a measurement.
{"step": "Si2H6* + Br* → SiH3SiH2* + HBr*", "face": "Mo(111)", "about": "Part of a network of reactions for the thermal atomic layer deposition of Mo on itself. The slab was cut from the crystal at rev-vdW-DF2's lattice (a = 3.149 Å), and is 9.7 Å thick, with its lowest 50% of atoms held. In rev-vdW-DF2 its surface energy is 8% above that of the lowest face that was tried, (110). In rev-vdW-DF2's tests of this slab with Cl, CO and an adatom, a finer k-mesh than the energies' moved an energy of adsorption by up to 0.03 eV (1.5%), a wider cell (where the site was the same) by 0.010 eV (0.6%), and more held layers by 0.06 eV (3.7%), where the percentages are of those energies' mean size.", "method": "Plane-wave PAW DFT in our DFT code. rev-vdW-DF2 made the structures and vibrations, from starts that learned potentials proposed, and r²SCAN+rVV10, optB88-vdW and RPBE are single points on those structures. optB88-vdW is close kin to rev-vdW-DF2, so their agreement shows little, and RPBE has no dispersion, so it binds large fragments too weakly. A star marks what is adsorbed. Each fragment is alone in its cell on a clean face, where a film that grows is crowded and rough. Energies are electronic, with no zero-point energy unless they say so. The slab is Mo84, with its lowest 42 atoms held, in a cell of 1.20 nm² by 27.5 Å, with a dipole correction. Its k-mesh is 2×2 shifted for structures and 3×3 shifted for energies, which are extrapolated from a Gaussian smearing of 0.2 eV. Each energy had a search for lower electronic states. rev-vdW-DF2's also tested for a magnet, and the other methods have spin only where it found one. Reactants and products are each at their lowest found, and apart, from runs that aren't among those timed here. For a metal complex that any cycle doses, a whole silane, H2, O2, O3 and N2O, that is only among the forms in which it lands from the gas.", "search": "The learned potential PET-MAD began 36 scans and 80 guesses with the bonds half made, and refined the lowest.", "known_errors": ["Against 9 binding energies of H, O and small molecules on Ru, Rh and Ir, derived from measurements, the mean absolute error was 0.33 eV (29% of the mean size) in rev-vdW-DF2, 0.49 (43%) in r²SCAN+rVV10, 0.33 (29%) in optB88-vdW and 0.29 (25%) in RPBE. In rev-vdW-DF2, all of them were too strong. RPBE's error is mostly that of NH₃ and two alkanes, which it binds too weakly or not at all. In rev-vdW-DF2, 7 differences between them of over 0.2 eV (0.61 on average) were 25% off, and 100% had the right sign. So rev-vdW-DF2 missed our pass mark (0.2 eV and 25%, with differences under 50% off and 85% right in sign). Trends between faces are barely tested. No measured case had a halogen, a precursor or a large ligand, or was on Mo or a compound.", "A random 162 steps were searched again on PET-MAD alone, about three times as hard and from another seed. In rev-vdW-DF2 its top was over 0.1 eV lower (about 14% of a typical barrier) in 24, and that much higher in 11. Only 10 of the lower ones were converged saddles that lead to the products, and those were at most 0.5 eV lower.", "As a test of the program alone, VASP made r²SCAN+rVV10 single points on the same structures for 1099 steps of smaller fragments without spin. Its barriers differed from our DFT code's by a mean 0.004 eV (0.6% of their mean size), and by at most 0.03."], "outcome": "Its barrier is unknown, which doesn't show that the step is slow. The search with the potential found no path from these reactants to these products.", "reaction_energy_eV": {"rev-vdW-DF2": 0.92, "r²SCAN+rVV10": 1.0, "optB88-vdW": 1.05, "RPBE": 0.74, "range": "0.31 eV, 33% of their mean size (0.13 eV without RPBE)", "signs": "agree"}, "run_times": ["a search for a fragment's poses with the learned potential PET-MAD (92 atoms): 418 s on 16 vCPUs (AMD EPYC).", "a search for a step's saddles with the learned potential PET-MAD (93 atoms): 915 s on 16 vCPUs (AMD EPYC)."]}